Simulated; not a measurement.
{"formula": "CaLaZn3", "space_group": "Cmcm", "property": "Bader charges", "method": {"name": "r²SCAN, with Bader's analysis of the density", "program": "our DFT code", "known_error": "In our tests on over 100 crystals, our DFT code's and VASP's mean charges of an element differed by 0.01 e in the median, and by about 0.3 e at most, in perchlorates, where our DFT code's match a calculation with all the electrons."}, "notes": ["Sites are numbered by element in the order of the structure's list, and are given only where an element's atoms differ by 0.05 e or more.", "A Bader charge is not an oxidation state: in a salt it's usually smaller, and in an alloy it also counts how the atoms share the space.", "Our own script averages the atoms' charges, and gives any maximum of the density on a bond between two like atoms of a non-metal or metalloid to those atoms.", "Electrons between the atoms, as in an electride, count as an atom's unless the density has a maximum there."], "structure": {"cell": {"a": 3.879, "b": 27.327, "c": 4.562}, "sites": [["Ca", "4c", 0, 0.2062, 0.25], ["La", "4c", 0, 0.9275, 0.25], ["Zn", "4c", 0, 0.3317, 0.25], ["Zn", "4c", 0, 0.5236, 0.25], ["Zn", "4c", 0, 0.6188, 0.25]], "relaxed_in": "r²SCAN", "starting_structure": "a calculated one from the Alexandria database"}, "values": {"mean_charges_e": {"Ca": 1.3, "La": 1.38, "Zn": -0.89}, "charges_of_unlike_sites_e": {"Zn1": -1.23, "Zn2": -0.68, "Zn3": -0.77}, "mean_basin_volumes_Å3": {"Ca": 16.7, "La": 24.2, "Zn": 26.7}}, "ground_state": {"method": "r²SCAN", "program": "our DFT code", "energy_above_hull_meV_per_atom": 26, "magnetic_order": "none"}, "run_times": {"this_property": ["Our DFT code, r²SCAN single point with Bader charges (10 atoms, 495 k-points): 17 s on 16 vCPUs (AMD EPYC)."]}}